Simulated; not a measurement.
{"formula": "C18H20N4NiO6", "space_group": "P-1", "property": "Bader charges", "method": {"name": "r²SCAN+rVV10, with Bader's analysis of the density", "program": "our DFT code", "known_error": "In our tests on over 100 crystals, our DFT code's and VASP's mean charges of an element differed by 0.01 e in the median, and by about 0.3 e at most, in perchlorates, where our DFT code's match a calculation with all the electrons."}, "notes": ["Sites are numbered by element in the order of the structure's list, and are given only where an element's atoms differ by 0.05 e or more.", "A Bader charge is not an oxidation state: in a salt it's usually smaller, and in an alloy it also counts how the atoms share the space.", "Our own script averages the atoms' charges, and gives any maximum of the density on a bond between two like atoms of a non-metal or metalloid to those atoms.", "The remaining notes are on the crystal's structure and ground state.", "Without a U, the gap in r²SCAN+rVV10 of a compound with moments on an open d shell can be several times too narrow.", "r²SCAN+rVV10 can choose the wrong magnetic order, or give one to a crystal that really has none."], "caution": "The crystal's structure or ground state is in some doubt; see the notes after the results.", "structure": {"cell": {"a": 6.825, "b": 8.489, "c": 8.704, "alpha": 100.89, "beta": 112.64, "gamma": 103.88}, "sites": [["N", "2i", 0.1317, 0.9873, 0.2497], ["N", "2i", 0.2637, 0.0652, 0.5393], ["H", "2i", 0.0715, 0.6474, 0.0701], ["H", "2i", 0.1674, 0.4453, 0.2361], ["H", "2i", 0.2752, 0.9765, 0.9022], ["H", "2i", 0.1806, 0.2366, 0.3939], ["H", "2i", 0.3148, 0.8494, 1.0087], ["H", "2i", 0.3166, 0.5347, 0.558], ["H", "2i", 0.3175, 0.1371, 0.6658], ["H", "2i", 0.3006, 0.526, 0.8607], ["H", "2i", 0.3748, 0.8263, 0.7245], ["H", "2i", 0.4843, 0.5354, 0.1735], ["Ni", "1a", 0, 0, 0], ["C", "2i", 0.1362, 0.6854, 0.2113], ["C", "2i", 0.1675, 0.8495, 0.3051], ["C", "2i", 0.1893, 0.5737, 0.3052], ["C", "2i", 0.191, 0.1116, 0.393], ["C", "2i", 0.2514, 0.8978, 0.4887], ["C", "2i", 0.2735, 0.6242, 0.4882], ["C", "2i", 0.3067, 0.7871, 0.5834], ["C", "2i", 0.3778, 0.2769, 0.0151], ["C", "2i", 0.4787, 0.5363, 0.9233], ["O", "2i", 0.1944, 0.8764, 0.9249], ["O", "2i", 0.2463, 0.2339, 0.0804], ["O", "2i", 0.4009, 0.1733, 0.9019]], "relaxed_in": "r²SCAN+rVV10", "starting_structure": "a measured one from the Crystallography Open Database"}, "values": {"mean_charges_e": {"N": -1.33, "H": 0.23, "Ni": 1.33, "C": 0.39, "O": -1.26}, "charges_of_unlike_sites_e": {"N1": -1.29, "N2": -1.36, "H1": 0.07, "H2": 0.09, "H3": 0.63, "H4": 0.14, "H5": 0.62, "H6": 0.04, "H7": 0.53, "H8": 0.04, "H9": 0.08, "H10": 0.04, "C1": -0.03, "C2": 0.41, "C3": -0.06, "C4": 1.13, "C5": 0.38, "C6": -0.03, "C7": 0.01, "C8": 1.69, "C9": 0.0, "O1": -1.24, "O2": -1.25, "O3": -1.3}, "mean_basin_volumes_Å3": {"N": 13.0, "H": 5.1, "Ni": 8.8, "C": 9.5, "O": 15.4}}, "ground_state": {"method": "r²SCAN+rVV10", "program": "our DFT code", "energy_above_hull_meV_per_atom": 132, "magnetic_order": "ferromagnetic", "kind_of_order_is_decided_in_this_method": false}, "notes_on_the_results": {"notes": ["The remaining notes are on the crystal's structure and ground state.", "The magnetic order is undecided, since the lowest states are too close to rank with confidence.", "The gap depends on the order: in r²SCAN+rVV10 and on the same k-points, another state, with opposed spins and no net moment, has a gap that is 0.14 eV wider."]}, "run_times": {"this_property": ["Our DFT code, r²SCAN+rVV10 single point with Bader charges (49 atoms, 112 k-points, spin-polarised): 74 s on 16 vCPUs (AMD EPYC)."]}}